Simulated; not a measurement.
{"formula": "LiGdO2", "space_group": "Pnma", "property": "band gap and magnetic moments under pressure", "method": {"name": "r²SCAN, from cells of slightly less and more volume with the shape and atoms relaxed, at 0 K", "program": "dft", "known_error": "In our tests of r²SCAN on nine mostly stiff crystals without moments, the gap's dE/d ln V was on average 1.0 eV from the measured one and its dE/dP 7 meV per GPa, though a soft crystal's error per GPa can be many times that, and those tests say nothing of a magnet's slopes."}, "notes": ["The remaining notes are on the crystal's structure and ground state.", "The gap in r²SCAN is typically 20 to 30% too narrow, by our tests.", "r²SCAN can choose the wrong magnetic order, or give one to a crystal that really has none."], "caution": "Some of these results are doubtful; see the notes after them.", "structure": {"cell": {"a": 11.358, "b": 3.429, "c": 5.306}, "sites": [["Li", "4c", 0.0646, 0.25, 0.096], ["Gd", "4c", 0.3595, 0.25, 0.045], ["O", "4c", 0.0269, 0.25, 0.7448], ["O", "4c", 0.2019, 0.25, 0.2994]], "relaxed_in": "r²SCAN", "starting_structure": "a calculated one from the Materials Project"}, "values": {"gap_slope_with_pressure_meV_per_GPa": null, "gap_slope_with_log_volume_eV": null, "least_direct_gap_slope_with_log_volume_eV": null, "log_moment_slope_with_log_volume": 0.02, "hydrostatic_bulk_modulus_GPa": 119}, "ground_state": {"method": "r²SCAN", "program": "dft", "energy_above_hull_meV_per_atom": 0, "band_gap_eV": 4.67, "magnetic_order": "antiferromagnetic"}, "notes_on_the_results": {"notes": ["With 2% less and more volume (steps of 0.02 in ln V), and the shape and atoms relaxed, in the same magnetic order, the pressure changes by +2.48 and −2.29 GPa, which is a bulk modulus of 119 GPa. Each 1% of volume changes a by 0.28%, b by 0.34% and c by 0.38%.", "The r²SCAN gap changes by −2 meV when squeezed and by −21 meV when stretched. Those make no single slope. The squeezed side alone gives a dE/d ln V of 0.09 eV and the stretched side −1.03, and neither counts as a result.", "The least direct gap changes by +4 meV when squeezed and by −26 meV when stretched. Those make no single slope. The squeezed side alone gives a dE/d ln V of −0.21 eV and the stretched side −1.32, and neither counts as a result.", "The integral of the spin density's size, which is 1.76 μB per atom, changes by −0.03% when squeezed and by +0.03% when stretched, so d ln m/d ln V is 0.02."]}, "run_times": {"this_property": ["r²SCAN relaxation in a fixed cell, 6 runs (16 atoms, 216 k-points, spin-polarised): from 33 s (2 steps) to 59 s (4 steps) on 16 vCPUs (AMD EPYC), summing to 4.6 min.", "r²SCAN single point with band energies, 3 runs (16 atoms, 216 k-points, bands at 44 k-points, spin-polarised): 25 to 33 s each on 16 vCPUs (AMD EPYC), summing to 90 s.", "Together these used 98 vCPU-minutes."]}}